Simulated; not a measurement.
{"material": "Ag(111) on Ta-ended TaN(10−11) (tungsten carbide structure)", "family": "metal films on conducting carbides and nitrides", "design": {"metal": "Ag(111)", "substrate": "theta-TaN(10-11):Ta"}, "interface": "Ag(111) on Ta-ended TaN(10−11) (tungsten carbide structure)", "metal_structure": "fcc", "model": "A clean film on a clean face, at 0 K. It is strained to a common cell with at least six of its atoms to a layer, and never to a smaller one or a multiple of that, even where the two lattices match, so it usually meets the face at many different sites. The work of adhesion is the work to part them, or twice the metal's surface energy if that is less. The contact angle follows from it by the Young–Dupré equation.", "method": "r²SCAN+rVV10 with PAW at 450 eV, in the DFT code. The learned potential PET-MAD searched for the face's reconstruction and the film's placing, and DFT relaxed the lowest that it found, with the ceramic's lower half held and the film's outer layers rigid. There is no dipole correction. Each material's crystal and surface energy, and an insulator's band edges, were calculated once beforehand, and aren't among this design's timed runs.", "check_against_measurements": {"summary": "The work of adhesion was compared with published wetting, mostly read at second hand (Samsonov 1980, Xiao 1996, Nicholas 1998, Frage 2002, and others). Nearly all is of liquid drops, whose works were divided by 0.78, the median ratio of the liquids' measured tensions to the calculated surface energies. Only six pairs on these crystals were scored, too few for a verdict. Changes between Ag, Cu, Co and Ni on TiN were 0.89 J/m² off, against 1.68 for predicting none. The one change of substrate was 2.7 J/m² off, against a single doubtful angle for Co on ZrN, so the least change is supported only for a change of metal. On TiN and TiC, Ag, Cu, Co and Sn came out 0.5 to 1.2 J/m² too high. Pairs that reacted in the laboratory or were disputed were left out, though some are allowed here, such as Co on TiC. The angle was not scored, and the height is unchecked. Those six are all on the rock salt structure. Two that were found later, Cu on Mo₂C and Ag on Ti₂SnC, were missed by 0.1 and 0.2 J/m². The second was calculated to wet fully, so its value is just twice silver's surface energy. The other structures are unchecked, as are films of Sb, Bi and compounds.", "properties": {"work of adhesion": {"bar": "missed, with an error in a change of 1.30 J/m² where at most 0.45 was allowed, on 4 independent changes where 8 were needed", "least_change_taken_as_resolved": "1.5 J/m²"}}}, "warnings": ["This face's ending names its highest atoms, or an ionic crystal's highest cation, which needn't make up its whole outer plane."], "work_of_adhesion_J_per_m2": 2.48, "work_to_part_J_per_m2": 2.95, "work_to_part_before_sides_relax_J_per_m2": 3.09, "work_to_part_by_PET_MAD_J_per_m2": 2.2, "given_back_as_sides_relax_J_per_m2": {"film": 0.08, "ceramic": 0.06}, "contact_angle_degrees": 0, "metal_surface_energy_J_per_m2": 1.24, "ceramic_surface_energy_mean_of_both_faces_J_per_m2": 3.71, "first_layer_above_highest_ceramic_atom_angstrom": 2.46, "first_layer_to_nearest_ceramic_atom": {"Ag–N": {"least_angstrom": 2.85, "mean_angstrom": 3.21, "film_atoms": 8, "film_atoms_near_the_least": 4, "near_means_within_angstrom": 0.35}, "Ag–Ta": {"least_angstrom": 2.73, "mean_angstrom": 2.87, "film_atoms": 8, "film_atoms_near_the_least": 8, "near_means_within_angstrom": 0.35}}, "in_the_top_angstrom_of_a_cell_of_the_bare_face": "1 Ta and 1 N", "area_angstrom2": 56.2, "film_principal_strains": [0.029, -0.0503], "angle_as_laid_between_film_shortest_in_plane_bond_and_face_shortest_repeat_degrees": 20.5, "k_mesh": [4, 3, 1], "crystals": ["TaN is indexed in P-6m2, with a = 2.930 Å, c = 2.880 Å, as DFT relaxed it. It started from the Crystallography Open Database's entry 1538016, which PET-MAD relaxed first."], "structure_relaxed_by_PET_MAD": {"cell_angstrom": [[2.019, -5.474, 0.0], [9.261, 2.737, 0.0], [0.0, 0.0, 28.581]], "elements": ["N", "N", "N", "N", "N", "Ta", "Ta", "Ta", "Ta", "Ta", "N", "N", "N", "N", "N", "Ta", "Ta", "Ta", "Ta", "Ta", "N", "N", "N", "N", "N", "Ta", "Ta", "Ta", "Ta", "Ta", "N", "N", "N", "N", "N", "Ta", "Ta", "Ta", "Ta", "Ta", "N", "N", "N", "N", "N", "Ta", "Ta", "Ta", "Ta", "Ta", "Ag", "Ag", "Ag", "Ag", "Ag", "Ag", "Ag", "Ag", "Ag", "Ag", "Ag", "Ag", "Ag", "Ag", "Ag", "Ag", "Ag", "Ag", "Ag", "Ag", "Ag", "Ag", "Ag", "Ag", "Ag", "Ag", "Ag", "Ag", "Ag", "Ag", "Ag", "Ag"], "positions_angstrom": [[5.068, -0.37, 5.5], [0.96, -0.37, 5.5], [8.132, -3.107, 5.5], [4.024, -3.107, 5.5], [9.176, -0.37, 5.5], [7.305, -1.223, 5.764], [3.196, -1.223, 5.764], [8.35, 1.514, 5.764], [6.26, -3.96, 5.764], [2.152, -3.96, 5.764], [6.229, -2.38, 7.324], [2.121, -2.38, 7.324], [7.274, 0.358, 7.324], [3.166, 0.358, 7.324], [10.338, -2.38, 7.324], [5.213, -0.423, 7.636], [1.105, -0.423, 7.636], [8.277, -3.16, 7.636], [4.169, -3.16, 7.636], [9.322, -0.423, 7.636], [4.214, -1.608, 9.235], [9.367, 1.129, 9.235], [5.259, 1.129, 9.235], [3.169, -4.346, 9.235], [8.322, -1.608, 9.235], [6.275, -2.393, 9.544], [2.166, -2.396, 9.551], [7.323, 0.344, 9.546], [3.209, 0.343, 9.547], [10.386, -2.394, 9.549], [6.327, -0.846, 11.144], [2.218, -0.845, 11.161], [7.374, 1.892, 11.149], [5.281, -3.583, 11.148], [10.437, -0.847, 11.155], [4.264, -1.628, 11.474], [9.418, 1.11, 11.486], [5.307, 1.111, 11.458], [3.223, -4.362, 11.488], [8.369, -1.626, 11.472], [4.356, -0.085, 12.962], [0.244, -0.094, 12.984], [7.41, -2.831, 12.942], [3.312, -2.824, 12.968], [8.455, -0.093, 12.974], [6.362, -0.827, 13.378], [2.275, -0.874, 13.387], [7.388, 1.873, 13.381], [5.358, -3.578, 13.384], [10.459, -0.883, 13.398], [2.674, -5.846, 15.794], [9.253, -2.331, 15.883], [7.519, -4.493, 15.714], [4.557, -3.963, 15.982], [3.798, -8.434, 16.001], [10.19, -5.23, 15.809], [8.376, -7.373, 15.946], [5.716, -6.545, 15.924], [4.01, -6.878, 18.338], [10.441, -3.528, 18.282], [8.639, -5.595, 18.274], [5.875, -4.883, 18.327], [2.962, -4.199, 18.331], [11.452, -6.227, 18.328], [7.665, -2.84, 18.3], [6.822, -7.655, 18.353], [5.237, -8.019, 20.728], [2.417, -7.334, 20.728], [9.868, -6.65, 20.728], [7.048, -5.966, 20.728], [4.228, -5.281, 20.728], [1.408, -4.597, 20.728], [8.858, -3.913, 20.728], [6.038, -3.228, 20.728], [2.684, -5.738, 23.081], [9.125, -2.316, 23.081], [7.315, -4.369, 23.081], [4.495, -3.685, 23.081], [3.694, -8.475, 23.081], [10.135, -5.053, 23.081], [8.324, -7.106, 23.081], [5.504, -6.422, 23.081]]}, "structure_relaxed_by_DFT": {"cell_angstrom": [[2.019, -5.474, 0.0], [9.261, 2.737, 0.0], [0.0, 0.0, 28.581]], "elements": ["N", "N", "N", "N", "N", "Ta", "Ta", "Ta", "Ta", "Ta", "N", "N", "N", "N", "N", "Ta", "Ta", "Ta", "Ta", "Ta", "N", "N", "N", "N", "N", "Ta", "Ta", "Ta", "Ta", "Ta", "N", "N", "N", "N", "N", "Ta", "Ta", "Ta", "Ta", "Ta", "N", "N", "N", "N", "N", "Ta", "Ta", "Ta", "Ta", "Ta", "Ag", "Ag", "Ag", "Ag", "Ag", "Ag", "Ag", "Ag", "Ag", "Ag", "Ag", "Ag", "Ag", "Ag", "Ag", "Ag", "Ag", "Ag", "Ag", "Ag", "Ag", "Ag", "Ag", "Ag", "Ag", "Ag", "Ag", "Ag", "Ag", "Ag", "Ag", "Ag"], "positions_angstrom": [[5.068, -0.37, 5.5], [0.96, -0.37, 5.5], [8.132, -3.107, 5.5], [4.024, -3.107, 5.5], [9.176, -0.37, 5.5], [7.305, -1.223, 5.764], [3.196, -1.223, 5.764], [8.35, 1.514, 5.764], [6.26, -3.96, 5.764], [2.152, -3.96, 5.764], [6.229, -2.38, 7.324], [2.121, -2.38, 7.324], [7.274, 0.358, 7.324], [3.166, 0.358, 7.324], [10.338, -2.38, 7.324], [5.213, -0.423, 7.636], [1.105, -0.423, 7.636], [8.277, -3.16, 7.636], [4.169, -3.16, 7.636], [9.322, -0.423, 7.636], [4.214, -1.608, 9.235], [9.367, 1.129, 9.235], [5.259, 1.129, 9.235], [3.169, -4.346, 9.235], [8.322, -1.608, 9.235], [6.27, -2.394, 9.544], [2.163, -2.395, 9.55], [7.317, 0.344, 9.546], [3.206, 0.341, 9.547], [10.382, -2.395, 9.55], [6.319, -0.845, 11.142], [2.212, -0.846, 11.161], [7.366, 1.891, 11.146], [5.276, -3.582, 11.146], [10.433, -0.846, 11.155], [4.259, -1.629, 11.462], [9.414, 1.111, 11.471], [5.3, 1.112, 11.446], [3.219, -4.364, 11.472], [8.364, -1.627, 11.456], [4.336, -0.081, 12.932], [0.222, -0.089, 12.95], [7.394, -2.824, 12.92], [3.299, -2.826, 12.946], [8.429, -0.09, 12.94], [6.354, -0.829, 13.366], [2.265, -0.876, 13.386], [7.376, 1.875, 13.37], [5.346, -3.582, 13.378], [10.451, -0.896, 13.376], [2.673, -5.861, 15.749], [9.262, -2.315, 15.859], [7.548, -4.51, 15.677], [4.542, -3.979, 15.961], [3.816, -8.422, 15.963], [10.19, -5.238, 15.778], [8.39, -7.422, 15.912], [5.743, -6.546, 15.901], [4.009, -6.884, 18.286], [10.444, -3.53, 18.223], [8.642, -5.598, 18.209], [5.875, -4.888, 18.268], [2.96, -4.197, 18.284], [11.445, -6.234, 18.276], [7.664, -2.851, 18.247], [6.823, -7.655, 18.299], [5.219, -8.006, 20.632], [2.399, -7.321, 20.632], [9.85, -6.637, 20.632], [7.03, -5.952, 20.632], [4.21, -5.268, 20.632], [1.39, -4.584, 20.632], [8.84, -3.9, 20.632], [6.02, -3.215, 20.632], [2.666, -5.724, 22.984], [9.107, -2.303, 22.984], [7.297, -4.356, 22.984], [4.477, -3.672, 22.984], [3.676, -8.462, 22.984], [10.117, -5.04, 22.984], [8.306, -7.093, 22.984], [5.486, -6.409, 22.984]]}, "work_of_adhesion_is_capped": "The calculated work to part is larger than the metal's own work of cohesion, so the work of adhesion is the latter. The work to part is the interface's, and a margin of under about 0.1 J/m² doesn't settle which would break first.", "run_times": ["search of a film's placings with PET-MAD (82 atoms): 42 s on 16 vCPUs (AMD EPYC).", "r²SCAN+rVV10 relaxation of a slab, 5 runs (32 to 82 atoms): 23 to 265 s each on 16 vCPUs (AMD EPYC, Intel Xeon)."]}